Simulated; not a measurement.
{"formula": "TmAu3", "space_group": "Pmmn", "property": "relaxed structure and ground state", "method": {"name": "optB88-vdW", "program": "VASP 6.6.1", "in_general": "The crystal is relaxed with density functional theory in VASP, a plane-wave PAW code, using optB88-vdW, a nonlocal van der Waals functional, with spin. DFT starts from a learned potential's guess (PET-MAD or PET-OMat) where that lies near the starting structure, and from the starting structure too where the guess goes far. A few collinear magnetic orders are tried wherever a moment survives, and the relaxation keeps the starting symmetry unless such an order lowers it. All this is at 0 K, for perfectly ordered crystals, without zero-point energy, spin–orbit coupling or a Hubbard U. VASP gives the energies, forces and stresses, and our own optimiser moves the atoms and the cell, with the stress corrected for the finite cutoff.", "caveats": ["Holding 4f in the core can leave false steps in formation energy against La and Lu, which keep it in the valence. We haven't measured them in optB88-vdW. A frozen 4f shell overstates the lanthanides' contraction. In our r²SCAN tests against measured cells, insulators' volumes were typically 2% too large with Pr or Nd and 1 to 2% too small with Dy to Tm, against 0.5% too large with Y, La or Lu.", "Our PAW files hold the 4f electrons of Tm in the core, as those of a trivalent ion, so its 4f moments and levels are left out unless a method treats that shell by name."]}, "notes": ["Tm is calculated as trivalent, with its 4f electrons held in the core, so their moment and levels are left out.", "Holding 4f in the core can leave false steps in formation energy against La and Lu, which keep it in the valence. We haven't measured them in optB88-vdW. A frozen 4f shell overstates the lanthanides' contraction. In our r²SCAN tests against measured cells, insulators' volumes were typically 2% too large with Pr or Nd and 1 to 2% too small with Dy to Tm, against 0.5% too large with Y, La or Lu."], "structure": {"origin_choice": 2, "cell": {"a": 5.005, "b": 6.129, "c": 5.113}, "sites": [["Tm", "2a", 0.25, 0.25, 0.1579], ["Au", "2b", 0.25, 0.75, 0.1625], ["Au", "4e", 0.25, 0.505, 0.6631]], "relaxed_in": "optB88-vdW", "starting_structure": "a calculated one from the Materials Project", "before_relaxation": {"space_group": "Pmmn", "origin_choice": 2, "cell": {"a": 4.958, "b": 6.078, "c": 5.097}, "sites": [["Tm", "2a", 0.25, 0.25, 0.1543], ["Au", "2b", 0.25, 0.75, 0.1644], ["Au", "4e", 0.25, 0.5051, 0.6612]]}}, "values": {"volume_Å3_per_atom": 19.6, "density_g_per_cm3": 16.09, "formation_energy_eV_per_atom": -0.786, "band_gap_eV": 0.0, "magnetic_order_without_4f_moments": "none"}, "notes_on_the_results": {"notes": ["Relaxed TmAu₃: space group Pmmn, 8 atoms in the primitive cell, 19.60 Å³ per atom, 16.09 g/cm³", "Neighbours: Tm has 12 Au at 2.97 to 3.06 Å [anticuboctahedron]. Au1 has 8 Au (2 at 2.96, 2 at 2.97 and 4 at 3.08 Å) and 4 Tm (2 at 2.99 and 2 at 3.06 Å) [anticuboctahedron]. Au2 has 8 Au at 2.96 to 3.13 Å and 4 Tm (1 at 2.97, 1 at 3.02 and 2 at 3.06 Å) [anticuboctahedron].", "Formation energy: −0.786 eV per atom, from hcp Tm (space group P6_3/mmc) and fcc Au (space group Fm-3m).", "Magnetism: no moments. No lower state came from starting with parallel spins. Tm's 4f moment is left out, since its 4f electrons are held in the core.", "Band gap (optB88-vdW): none, so it is a metal. The density of states at the Fermi level, averaged over about 0.1 eV, is 0.35 per eV per atom."]}, "run_times": {"this_calculation": ["The learned potential PET-OMat, first guess at the structure, which DFT may not use (8 atoms): 9 s on 4 vCPUs (AMD EPYC).", "VASP, optB88-vdW single point, 4 runs (8 atoms): from 62 s (150 k-points, light settings) to 2.0 min (300 k-points) on 16 vCPUs, summing to 6.5 min.", "The learned potential PET-OMat, finite-difference Hessian to precondition DFT's relaxation, 2 runs (8 atoms): 9 s each on 4 vCPUs (AMD EPYC).", "VASP, optB88-vdW relaxation, 2 runs (8 atoms, 4 steps): 3.9 min (300 k-points) and 4.4 min (120 k-points) on 16 vCPUs (AMD EPYC).", "VASP, optB88-vdW single point with band energies (8 atoms, 300 k-points, bands at 148 k-points): 2.8 min on 16 vCPUs (AMD EPYC).", "Together these used 4.7 vCPU-hours."]}}